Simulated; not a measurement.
{"formula": "Ta2CoNiIr2Zn2", "space_group": "P-4m2", "property": "plasma frequency and Fermi velocity", "method": {"name": "r²SCAN", "program": "The DFT code and BoltzTraP2 26.3.1", "known_error": "In our tests on 28 metals, its plasma frequencies missed the measured ones by 13% in the median and were mostly too high, most of all in the magnets Fe and FeSn, at 1.7 and 2.6 times the measured."}, "notes": ["BoltzTraP2 interpolated the bands from 231 irreducible k-points. The sums over the Fermi surface are at 300 K, without spin–orbit coupling. The plasma frequency is Drude's, unscreened. All electrons are taken to have one mean free path λ, which isn't calculated. Correlations that make electrons heavier are left out.", "These are the figures of the magnetic order that is given, and can change much with that order.", "The remaining notes are on the crystal's structure and ground state.", "r²SCAN puts the magnetic metals Cr, Fe and Co too low in energy beside many of their compounds, so one that has been made can seem unstable, most of all where that element is among its competing phases.", "r²SCAN can give a metal moments that are too large, or that the real one lacks, and can choose the wrong order."], "values": {"plasma_frequency_eV": 3.42, "rms_fermi_velocity_1e5_m_per_s": 3.79, "resistivity_times_mean_free_path_1e-16_ohm_m2": 16.3, "lowest_plasma_frequency_eV": 3.4, "highest_plasma_frequency_eV": 3.46, "resistivity_times_mean_free_path_along_best_axis_1e-16_ohm_m2": 16.3, "resistivity_times_mean_free_path_along_worst_axis_1e-16_ohm_m2": 16.3}, "structure": {"cell": {"a": 4.303, "c": 6.089}, "sites": [["Ta", "2g", 0, 0.5, 0.2497], ["Co", "1a", 0, 0, 0], ["Ni", "1c", 0.5, 0.5, 0.5], ["Ir", "1b", 0.5, 0.5, 0], ["Ir", "1d", 0, 0, 0.5], ["Zn", "2g", 0, 0.5, 0.7501]], "relaxed_in": "r²SCAN", "starting_structure": "a calculated one from the Open Quantum Materials Database"}, "ground_state": {"method": "r²SCAN", "program": "dft", "energy_above_hull_meV_per_atom": 19, "magnetic_order": "antiferromagnetic"}, "notes_on_the_results": {"notes": ["The plasma frequency is 3.40 eV in the ab plane and 3.46 along c, with a root mean square of 3.42. On their own k-mesh, these sums have 0.44 states per eV and atom at the Fermi level."]}, "run_times": {"this_property": ["r²SCAN single point with band energies, 5 runs (16 atoms, 384 k-points, spin-polarised): from 48 s (bands at 45 k-points) to 4.4 min (bands at 320 k-points) on 16 vCPUs (Intel Xeon), summing to 12 min.", "BoltzTraP2, band interpolation and Boltzmann transport, 3 runs (16 atoms, 12 bands): from 4 s (45 irreducible k-points) to 6 s (231 irreducible k-points) on 4 vCPUs (AMD EPYC), summing to 14 s.", "Together these used 3.3 vCPU-hours."]}}